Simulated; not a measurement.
{"formula": "Ba3Ag4In4", "space_group": "C2/m", "property": "plasma frequency and Fermi velocity", "method": {"name": "r²SCAN", "program": "The DFT code and BoltzTraP2 26.3.1", "known_error": "In our tests on 28 metals, its plasma frequencies missed the measured ones by 13% in the median and were mostly too high, most of all in the magnets Fe and FeSn, at 1.7 and 2.6 times the measured."}, "notes": ["BoltzTraP2 interpolated the bands from 2578 irreducible k-points. The sums over the Fermi surface are at 300 K, without spin–orbit coupling. The plasma frequency is Drude's, unscreened. All electrons are taken to have one mean free path λ, which isn't calculated. Correlations that make electrons heavier are left out."], "structure": {"cell": {"a": 28.313, "b": 4.659, "c": 5.089, "beta": 96.78}, "sites": [["Ba", "2a", 0, 0, 0], ["Ba", "4i", 0.1502, 0, 0.6222], ["Ag", "4i", 0.2521, 0, 0.3323], ["Ag", "4i", 0.3993, 0, 0.93], ["In", "4i", 0.2953, 0, 0.8667], ["In", "4i", 0.4477, 0, 0.4652]], "relaxed_in": "r²SCAN", "starting_structure": "a calculated one from the Alexandria database"}, "values": {"plasma_frequency_eV": 3.37, "rms_fermi_velocity_1e5_m_per_s": 4.76, "resistivity_times_mean_free_path_1e-16_ohm_m2": 22.2, "lowest_plasma_frequency_eV": 2.43, "highest_plasma_frequency_eV": 4.0, "resistivity_times_mean_free_path_along_best_axis_1e-16_ohm_m2": 15.4, "resistivity_times_mean_free_path_along_worst_axis_1e-16_ohm_m2": 41.9}, "ground_state": {"method": "r²SCAN", "program": "dft", "energy_above_hull_meV_per_atom": 55, "magnetic_order": "none"}, "notes_on_the_results": {"notes": ["The plasma frequency is 4.00 eV along b, 3.49 at 11° from the normal to the ab plane and 2.43 at 11° from a, with a root mean square of 3.37. On their own k-mesh, these sums have 0.58 states per eV and atom at the Fermi level.", "The resistivity times λ is 15.4 × 10⁻¹⁶ Ω m² along b, 21.6 at 9° from the normal to the ab plane and 41.9 at 9° from a, with a harmonic mean of 22.2.", "The remaining notes are on the crystal's structure and ground state.", "The crystal's relaxation began in space group P-1 with 11 atoms in the primitive cell, and ended within 0.03 Å of the higher symmetry of space group C2/m."]}, "run_times": {"this_property": ["r²SCAN single point with band energies, 9 runs (11 atoms, 168 k-points): from 16 s (bands at 121 k-points) to 89 s (bands at 859 k-points) on 16 vCPUs, summing to 5.7 min.", "BoltzTraP2, band interpolation and Boltzmann transport, 4 runs (11 atoms, 10 bands): from 4 s (121 irreducible k-points) to 30 s (2,578 irreducible k-points) on 4 vCPUs (Intel Xeon), summing to 44 s.", "Together these used 94 vCPU-minutes."]}}